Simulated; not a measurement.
{"formula": "Ca3Pd2", "space_group": "R-3", "property": "surface energy and work function", "of": {"face": "(1 1 -2 6)", "termination": "Ca3Pd, with Ca3Pd4 at 0.47 Å beneath it as cut"}, "method": {"name": "r²SCAN on a slab", "program": "dft", "known_error": "In our r²SCAN tests, work functions were 0.2 eV too low on average and up to 0.7 (37 faces of 16 crystals), and five elements' mean surface energies within 21% of measurement; compounds' are untested."}, "notes": ["The surface stress is rough: in our test on one face of a metal, it went from 0.8 to 1.9 N/m with the mesh and the thickness.", "The cut breaks 15.9 Ca–Pd (2.92 to 3.37 Å), 6.1 Ca–Ca (3.44 to 3.71 Å) and 1.2 Pd–Pd (2.85 Å) bonds per nm², for the two new faces together.", "The slab is bare and stoichiometric. A learned potential (PET-OMat) chose its cut and starting positions, from which r²SCAN relaxed it. A reconstruction may have been missed, and no other thickness was tried."], "values": {"surface_energy_J_per_m2": 0.77, "work_function_eV": 2.87, "tensile_surface_stress_averaged_over_directions_N_per_m": 0.5, "outer_atoms_move_out_from_slab_middle_A": {"Ca": {"least": -0.22, "greatest": 0.03}, "Pd": -0.37}}, "structure": {"cell": {"a": 8.924, "c": 16.886}, "sites": [["Ca", "3a", 0, 0, 0], ["Ca", "6c", 0, 0, 0.2036], ["Ca", "18f", 0.0119, 0.2616, 0.5933], ["Pd", "18f", 0.0213, 0.6093, 0.5657]], "relaxed_in": "r²SCAN", "starting_structure": "a calculated one from the Materials Project", "slab": {"atoms": 75, "thickness_A": 11.9, "surface_cell": {"a": 11.74, "b": 14.75, "gamma": 70.4}}}, "ground_state": {"method": "r²SCAN", "program": "dft", "energy_above_hull_meV_per_atom": 0, "magnetic_order": "none"}, "notes_on_the_results": {"notes": ["Another cut of this face gives 0.8 J/m²."]}, "run_times": {"this_property": ["The learned potential PET-OMat, first guess at the structure, which DFT may not use (15 atoms): 8 s on 4 vCPUs (AMD EPYC).", "The learned potential PET-OMat, screening and relaxations of candidate slabs, 3 runs (at most 112 atoms): from 33 s (1 face) to 3.8 min (15 faces) on 16 vCPUs, summing to 5.0 min.", "r²SCAN relaxation in a fixed cell, 4 runs (cell with vacuum): from 53 s (30 atoms, 25 k-points, 4 steps) to 4.2 min (75 atoms, 12 k-points, 5 steps) on 16 vCPUs (AMD EPYC), summing to 10 min.", "r²SCAN single point, 7 runs: from 66 s (15 atoms, 728 k-points) to 2.8 min (75 atoms, 20 k-points, cell with vacuum) on 16 vCPUs (AMD EPYC), summing to 13 min.", "Together these used 7.6 vCPU-hours.", "These runs were for 4 cuts of its faces together."]}}